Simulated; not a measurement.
{"formula": "Ba2Sr2La2Cu6O13", "space_group": "Fmm2", "property": "magnetic ordering temperature, exchange couplings and magnons", "method": {"name": "r²SCAN linear response, with a classical Monte Carlo", "program": "The DFT code and UppASD 6.0.2"}, "notes": ["These values belong to the calculated collinear order, which may well not be the real one, and another order would have others.", "The spins are turned slightly, with all the electrons free to relax, and the energy is mapped on E = −Σ J e·e over pairs of unit vectors, so a positive J favours parallel spins.", "The magnons are from linear spin-wave theory without anisotropy.", "The response leaves out the U with which the crystal was relaxed.", "The Curie–Weiss temperature is much rougher than an ordering temperature, and can have the wrong sign where couplings compete.", "A coupling's neighbours are the number of such pairs that an atom of its first site has, on average.", "An element's sites are numbered as they come in the structure.", "The remaining notes are on the crystal's structure and ground state.", "In our tests on ten oxides and oxychlorides of divalent Cu, the gap in r²SCAN with a U missed measured ones by 0.4 eV on average, and was from 1.0 too narrow to 0.4 too wide.", "r²SCAN+U can choose the wrong magnetic order, or give one to a crystal that really has none."], "caution": "Some of these results are doubtful; see the notes after them.", "values": {"neel_temperature_K": 204, "mean_field_temperature_K": 365, "curie_weiss_temperature_K": -320, "model_keeps_the_order": true, "magnon_bandwidth_meV": 399, "fastest_magnon_speed_km_per_s": 140, "slowest_magnon_speed_km_per_s": 21, "mean_spins_with_what_they_induce_μB": {"Cu1": 0.23, "Cu2": 0.65, "Cu3": 0.66}, "chief_couplings": [{"pair": "Cu2–Cu3", "distance_Å": 3.63, "neighbours": 1, "spins": "opposed", "J_meV": -1.5}, {"pair": "Cu1–Cu1", "distance_Å": 3.72, "neighbours": 1, "spins": "opposed", "J_meV": -87.0}, {"pair": "Cu1–Cu1", "distance_Å": 3.87, "neighbours": 2, "spins": "opposed", "J_meV": 0.1}, {"pair": "Cu2–Cu2", "distance_Å": 3.86, "neighbours": 2, "spins": "opposed", "J_meV": -16.4}, {"pair": "Cu2–Cu2", "distance_Å": 3.94, "neighbours": 1, "spins": "opposed", "J_meV": -22.0}, {"pair": "Cu2–Cu2", "distance_Å": 3.97, "neighbours": 1, "spins": "opposed", "J_meV": -22.9}, {"pair": "Cu2–Cu2", "distance_Å": 7.72, "neighbours": 2, "spins": "parallel", "J_meV": -5.1}, {"pair": "Cu3–Cu3", "distance_Å": 3.86, "neighbours": 2, "spins": "opposed", "J_meV": -18.1}, {"pair": "Cu3–Cu3", "distance_Å": 3.93, "neighbours": 1, "spins": "opposed", "J_meV": -17.1}, {"pair": "Cu3–Cu3", "distance_Å": 3.98, "neighbours": 1, "spins": "opposed", "J_meV": -24.2}, {"pair": "Cu1–Cu3", "distance_Å": 5.51, "neighbours": 1, "spins": "opposed", "J_meV": -0.9}, {"pair": "Cu1–Cu3", "distance_Å": 5.51, "neighbours": 2, "spins": "opposed", "J_meV": 0.0}, {"pair": "Cu1–Cu2", "distance_Å": 5.67, "neighbours": 1, "spins": "opposed", "J_meV": -0.5}, {"pair": "Cu1–Cu2", "distance_Å": 5.67, "neighbours": 2, "spins": "opposed", "J_meV": 0.0}]}, "structure": {"cell": {"a": 7.717, "b": 7.907, "c": 23.447}, "sites": [["Ba", "8d", 0.2446, 0, 0], ["Sr", "8d", 0.2474, 0, 0.1903], ["La", "8d", 0.2503, 0, 0.8415], ["Cu", "8c", 0, 0.2355, 0.0961], ["Cu", "8c", 0, 0.249, 0.4186], ["Cu", "8c", 0, 0.2483, 0.7637], ["O", "4a", 0, 0, 0.1084], ["O", "4a", 0, 0, 0.2699], ["O", "4a", 0, 0, 0.4091], ["O", "4a", 0, 0, 0.7769], ["O", "4a", 0, 0, 0.9108], ["O", "8b", 0.25, 0.25, 0.2735], ["O", "8b", 0.25, 0.25, 0.4085], ["O", "8c", 0, 0.2064, 0.6705], ["O", "8c", 0, 0.2359, 0.5188]], "relaxed_in": "r²SCAN+U (U = 3 eV on Cu)", "starting_structure": "a calculated one from the Materials Project"}, "ground_state": {"method": "r²SCAN+U", "program": "dft", "energy_above_hull_meV_per_atom": 27, "magnetic_order": "antiferromagnetic", "kind_of_order_is_decided_in_this_method": false}, "notes_on_the_results": {"notes": ["In this calculation it is an insulator, with a gap of 0.43 eV. That is judged on a k-mesh, between whose points so narrow a gap may close.", "All of one atom's couplings add up to: Cu1 +89.8, Cu2 +95.3, Cu3 +94.4 meV. In such a sum each counts as positive where it favours this order. The model fades them out between 7 and 14 Å, and each sum is of the faded ones, though the chief couplings are given whole. In the model, parallel spins lie 89 meV per spin above this order, with the structure held.", "In the model this order is stable against every small turn, so no spiral, canting or other order lies lower.", "In one direction its order has next to no stiffness, since its layers or chains are hardly coupled or since couplings cancel, and a lone layer or chain of such spins never quite orders. So the Monte Carlo's figure is only an estimate: the temperature at which the order spreads across the finite sample that was simulated, or across one of its layers. Whether and where the real crystal orders would depend on its anisotropy and on quantum fluctuations, which are left out.", "The response is on a k-mesh of 72 points, with a smearing of 0.05 eV.", "With the same couplings, quantum spins that all had one S would have mean-field and Curie–Weiss temperatures (S + 1)/S times as large as these classical ones. But the model's moments differ in size, and if the real spins do too, no such factor holds.", "On Cu, r²SCAN's magnons are probably too high, as Sr₂CuO₂Cl₂'s are by nearly half.", "The remaining notes are on the crystal's structure and ground state.", "The magnetic order is undecided, since the states that were compared may fill their orbitals differently."]}, "run_times": {"this_property": ["r²SCAN single point (25 atoms, 48 k-points, spin-polarised, light settings): 49 s on 16 vCPUs (AMD EPYC).", "r²SCAN single point with exchange couplings (25 atoms, 72 k-points, spin-polarised): 11 min on 16 vCPUs (Intel Xeon).", "UppASD, classical Heisenberg Monte Carlo temperature scan with the model's ground state and spin waves (6 spins and 548 couplings per cell, supercells of some thousands of spins): 6.4 min on 2 vCPUs (AMD EPYC).", "Together these used 3.5 vCPU-hours."]}}